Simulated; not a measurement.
{"series": "Guests between the atoms in ZrO2 (P4_2/nmc)", "what_changes": "the guest", "about": "These values are gathered from the members' own records, and the series may have further members that aren't given here. A pair of members is compared in the methods that have both. The methods disagree on it if two put it in opposite orders, each by more than any stated margin, and it's otherwise too close to tell if one is within that margin. Signs are counted likewise. A percentage is null where the mean size is within the margin. Agreement between methods doesn't show that they're right.", "quantities": [{"quantity": "the donor level, at which it stops being positive, in eV below the conduction-band bottom", "methods_and_checks": ["Each member is one guest atom in a supercell at one k-point, corrected for the cell's size, and usually by a larger cell in r²SCAN, which in narrow gaps has four. With VASP its structures were searched for in PBEsol and relaxed in r²SCAN, with rVV10 where that is named. The hybrids HSE06 and DD-RSH-CAM, in our DFT code, start mainly from those and from each other's, and r²SCAN's levels are set against HSE06's band edges, so the three aren't independent. Spin–orbit coupling is left out. Where an element has several sites, members may be on different ones. A value that isn't settled is left out, and the members' own records have further doubts. On 104 measured levels r²SCAN was 14% of the gap off on average, which passed our mark. It missed on 3d metals on a site and in Ge. On 105 measured levels HSE06 was 13% of the gap off on average, which passed our mark. It missed on 3d metals on a site, on interstitials and in Ge. On 98 measured levels DD-RSH-CAM was 16% of the gap off on average, which passed our mark. It missed on 3d metals on a site, on interstitials, in Ge, on single acceptors, on interstitial hydrogen and on 3d metals. The tests of the method as it's run here weren't blind: the calculation, and our rules for which values count, were refined after results on those cases had been seen, though nothing was fitted to them. In earlier blind tests against measurement, all three passed our mark on hydrogen and missed it on single donors, and r²SCAN passed it on 3d metals and missed it on single acceptors. A level in the gap is never negative, so the tally of signs says nothing here."], "members": [{"member": "H", "note": "It is (+1/−1) in each method. It was also given starting structures that our other runs suggested, which other members may have lacked.", "r²SCAN": 1.71, "HSE06": 1.62, "DD-RSH-CAM": 1.9}, {"member": "Li", "note": "It rests on a trapped carrier's orbital in r²SCAN.", "r²SCAN": 0.26, "HSE06": 0.03, "DD-RSH-CAM": 0.38}, {"member": "B", "note": "It is (+3/−3) in each method. It was also given starting structures that our other runs suggested, which other members may have lacked. At a charge of −3 it has taken one O's site in r²SCAN, so the atom without a site is the host's.", "r²SCAN": 1.04, "HSE06": 0.95, "DD-RSH-CAM": 1.24}, {"member": "C", "note": "It is (+2/−2) in r²SCAN. It is (+4/−2) in HSE06 and DD-RSH-CAM. It was also given starting structures that our other runs suggested, which other members may have lacked. At a charge of −2 and −4 it has taken one O's site in r²SCAN, so the atom without a site is the host's.", "r²SCAN": 2.14, "HSE06": 2.02, "DD-RSH-CAM": 2.3}, {"member": "F", "note": "It is (+1/−1) in each method.", "r²SCAN": 3.75, "HSE06": 3.6, "DD-RSH-CAM": 3.85}, {"member": "Na", "note": "None is counted, though there may be one, in each method. It was also given starting structures that our other runs suggested, which other members may have lacked. At a charge of −3 it has taken one Zr's site in r²SCAN, so the atom without a site is the host's."}, {"member": "Mg", "note": "None is counted, though there may be one, in each method. It was also given starting structures that our other runs suggested, which other members may have lacked. At a charge of −2 it has taken one Zr's site in r²SCAN, so the atom without a site is the host's."}, {"member": "Ar", "note": "It is (+2/0) in each method. Its charges are probably the host's.", "r²SCAN": 3.59, "HSE06": 3.45, "DD-RSH-CAM": 3.73}, {"member": "Ti", "r²SCAN": 1.49, "HSE06": 1.26, "DD-RSH-CAM": 1.41}, {"member": "Cr", "r²SCAN": 0.93, "HSE06": 0.67, "DD-RSH-CAM": 0.79}, {"member": "Mn", "r²SCAN": 1.49, "HSE06": 1.08, "DD-RSH-CAM": 0.95}, {"member": "Fe", "note": "It is (+1/−2) in DD-RSH-CAM. It was also given starting structures that our other runs suggested, which other members may have lacked.", "r²SCAN": 0.88, "HSE06": 0.49, "DD-RSH-CAM": 0.49}, {"member": "Co", "note": "It is (+1/−1) in DD-RSH-CAM.", "r²SCAN": 0.8, "HSE06": 0.4, "DD-RSH-CAM": 0.6}, {"member": "Ni", "r²SCAN": 1.42, "HSE06": 0.83, "DD-RSH-CAM": 0.03}, {"member": "Cu", "note": "It is (+1/−1) in each method.", "r²SCAN": 0.68, "HSE06": 0.59, "DD-RSH-CAM": 0.81}, {"member": "Zn", "note": "It is (+2/0) in each method.", "r²SCAN": 0.78, "HSE06": 0.7, "DD-RSH-CAM": 0.94}, {"member": "Ru", "note": "It is (+2/0) in r²SCAN and HSE06. It was also given starting structures that our other runs suggested, which other members may have lacked.", "r²SCAN": 1.46, "HSE06": 1.38, "DD-RSH-CAM": 1.64}, {"member": "Pd", "r²SCAN": 2.49, "HSE06": 2.44, "DD-RSH-CAM": 2.71}, {"member": "Ag", "note": "It is (+1/−1) in each method.", "r²SCAN": 0.66, "HSE06": 0.64, "DD-RSH-CAM": 0.92}, {"member": "Pt", "note": "It is (+2/0) in each method.", "r²SCAN": 2.31, "HSE06": 2.2, "DD-RSH-CAM": 2.55}], "agreement": {"margin": 0.05, "all methods": {"on_each_member's_sign": {"agree": 16, "disagree": 0, "too_close_to_tell": 2}, "on_each_pair's_order": {"agree": 125, "disagree": 17, "too_close_to_tell": 11}}, "HSE06 against r²SCAN": {"on_each_member's_sign": {"agree": 17, "disagree": 0, "too_close_to_tell": 1}, "on_each_pair's_order": {"agree": 138, "disagree": 6, "too_close_to_tell": 9}, "mean_difference": -0.196, "mean_absolute_difference_as_percent_of_the_mean_size": 12.7, "mean_absolute_difference_in_changes_between_members_as_percent_of_their_mean_size": 15.7}, "DD-RSH-CAM against r²SCAN": {"on_each_member's_sign": {"agree": 17, "disagree": 0, "too_close_to_tell": 1}, "on_each_pair's_order": {"agree": 125, "disagree": 17, "too_close_to_tell": 11}, "mean_difference": -0.0356, "mean_absolute_difference_as_percent_of_the_mean_size": 17.4, "mean_absolute_difference_in_changes_between_members_as_percent_of_their_mean_size": 34.6}}}, {"quantity": "the acceptor level, at which it turns negative, in eV above the valence-band top", "methods_and_checks": ["Each member is one guest atom in a supercell at one k-point, corrected for the cell's size, and usually by a larger cell in r²SCAN, which in narrow gaps has four. With VASP its structures were searched for in PBEsol and relaxed in r²SCAN, with rVV10 where that is named. The hybrids HSE06 and DD-RSH-CAM, in our DFT code, start mainly from those and from each other's, and r²SCAN's levels are set against HSE06's band edges, so the three aren't independent. Spin–orbit coupling is left out. Where an element has several sites, members may be on different ones. A value that isn't settled is left out, and the members' own records have further doubts. On 104 measured levels r²SCAN was 14% of the gap off on average, which passed our mark. It missed on 3d metals on a site and in Ge. On 105 measured levels HSE06 was 13% of the gap off on average, which passed our mark. It missed on 3d metals on a site, on interstitials and in Ge. On 98 measured levels DD-RSH-CAM was 16% of the gap off on average, which passed our mark. It missed on 3d metals on a site, on interstitials, in Ge, on single acceptors, on interstitial hydrogen and on 3d metals. The tests of the method as it's run here weren't blind: the calculation, and our rules for which values count, were refined after results on those cases had been seen, though nothing was fitted to them. In earlier blind tests against measurement, all three passed our mark on hydrogen and missed it on single donors, and r²SCAN passed it on 3d metals and missed it on single acceptors. A level in the gap is never negative, so the tally of signs says nothing here."], "members": [{"member": "H", "note": "It is (+1/−1) in each method. It was also given starting structures that our other runs suggested, which other members may have lacked.", "r²SCAN": 4.0, "HSE06": 4.09, "DD-RSH-CAM": 4.74}, {"member": "Li", "note": "None is counted, though there may be one, in each method."}, {"member": "B", "note": "It is (+3/−3) in each method. It was also given starting structures that our other runs suggested, which other members may have lacked. At a charge of −3 it has taken one O's site in r²SCAN, so the atom without a site is the host's.", "r²SCAN": 4.67, "HSE06": 4.75, "DD-RSH-CAM": 5.4}, {"member": "C", "note": "It is (+2/−2) in r²SCAN. It is (+4/−2) in HSE06 and DD-RSH-CAM. It was also given starting structures that our other runs suggested, which other members may have lacked. At a charge of −2 and −4 it has taken one O's site in r²SCAN, so the atom without a site is the host's.", "r²SCAN": 3.57, "HSE06": 3.69, "DD-RSH-CAM": 4.34}, {"member": "F", "note": "It is (+1/−1) in each method.", "r²SCAN": 1.96, "HSE06": 2.11, "DD-RSH-CAM": 2.78}, {"member": "Na", "note": "None is counted, though there may be one, in each method. It was also given starting structures that our other runs suggested, which other members may have lacked. At a charge of −3 it has taken one Zr's site in r²SCAN, so the atom without a site is the host's."}, {"member": "Mg", "note": "None is counted, though there may be one, in each method. It was also given starting structures that our other runs suggested, which other members may have lacked. At a charge of −2 it has taken one Zr's site in r²SCAN, so the atom without a site is the host's."}, {"member": "Al", "note": "None is counted, though there may be one, in each method."}, {"member": "Ar", "note": "Its charges are probably the host's.", "r²SCAN": 5.15, "HSE06": 5.35, "DD-RSH-CAM": 6.0}, {"member": "Mn", "r²SCAN": 5.59, "HSE06": 5.65, "DD-RSH-CAM": 5.98}, {"member": "Fe", "note": "It is (0/−2) in HSE06. It is (+1/−2) in DD-RSH-CAM. It was also given starting structures that our other runs suggested, which other members may have lacked.", "r²SCAN": 5.27, "HSE06": 5.4, "DD-RSH-CAM": 6.15}, {"member": "Co", "note": "It is (+1/−1) in DD-RSH-CAM.", "r²SCAN": 5.17, "HSE06": 5.33, "DD-RSH-CAM": 6.04}, {"member": "Ni", "note": "None is counted, though there may be one, in each method."}, {"member": "Cu", "note": "It is (+1/−1) in each method.", "r²SCAN": 5.02, "HSE06": 5.12, "DD-RSH-CAM": 5.83}, {"member": "Zn", "note": "None is counted, though there may be one, in each method."}, {"member": "Ru", "note": "None is counted, though there may be one, in each method. It was also given starting structures that our other runs suggested, which other members may have lacked."}, {"member": "Pd", "note": "None is counted, though there may be one, in each method."}, {"member": "Ag", "note": "It is (+1/−1) in each method.", "r²SCAN": 5.05, "HSE06": 5.07, "DD-RSH-CAM": 5.72}, {"member": "Pt", "note": "None is counted, though there may be one, in each method."}], "agreement": {"margin": 0.05, "all methods": {"on_each_member's_sign": {"agree": 10, "disagree": 0}, "on_each_pair's_order": {"agree": 39, "disagree": 2, "too_close_to_tell": 4}}, "HSE06 against r²SCAN": {"on_each_member's_sign": {"agree": 10, "disagree": 0}, "on_each_pair's_order": {"agree": 42, "disagree": 0, "too_close_to_tell": 3}, "mean_difference": 0.111, "mean_absolute_difference_as_percent_of_the_mean_size": 2.4, "mean_absolute_difference_in_changes_between_members_as_percent_of_their_mean_size": 5.4}, "DD-RSH-CAM against r²SCAN": {"on_each_member's_sign": {"agree": 10, "disagree": 0}, "on_each_pair's_order": {"agree": 40, "disagree": 2, "too_close_to_tell": 3}, "mean_difference": 0.753, "mean_absolute_difference_as_percent_of_the_mean_size": 16.6, "mean_absolute_difference_in_changes_between_members_as_percent_of_their_mean_size": 12.9}}}, {"quantity": "formation energy from the elements at 0 K, with the Fermi level in mid-gap, in eV", "methods_and_checks": ["The guest comes from its element at 0 K, and any atom that it replaces returns to its own, so no compound limits their chemical potentials. The Fermi level is in the middle of HSE06's gap, and each method has its own lowest charge there. The elements have r²SCAN's structures and magnetic orders in each method, but for weak moments and moves worth under 0.05 eV, and any change that r²SCAN found in a larger supercell is added in each. Unless it's noted otherwise, the r²SCAN and rev-vdW-DF2 values are VASP's, shifted by our DFT code's difference from it on single points in r²SCAN. The HSE06 value comes from the same code and supercells as its levels, with no dispersion forces. The rev-vdW-DF2 value comes from single points in VASP on r²SCAN's structures and spins, at each charge within 0.5 eV of the lowest in r²SCAN. HSE06's and rev-vdW-DF2's formation energies haven't been checked against measurements."], "members": [{"member": "H", "note": "It was also given starting structures that our other runs suggested, which other members may have lacked.", "r²SCAN": 0.48, "HSE06": 0.32, "rev-vdW-DF2": 0.6}, {"member": "Li", "r²SCAN": -0.92, "HSE06": -0.94, "rev-vdW-DF2": -0.82}, {"member": "B", "note": "It was also given starting structures that our other runs suggested, which other members may have lacked. At a charge of −3 it has taken one O's site in r²SCAN, so the atom without a site is the host's.", "r²SCAN": -1.31, "HSE06": -1.78, "rev-vdW-DF2": -0.91}, {"member": "C", "note": "The shift of VASP's values is 0.26 eV downwards. It was also given starting structures that our other runs suggested, which other members may have lacked. At a charge of −2 and −4 it has taken one O's site in r²SCAN, so the atom without a site is the host's.", "r²SCAN": 3.04, "HSE06": 2.41, "rev-vdW-DF2": 3.27}, {"member": "F", "r²SCAN": -1.48, "HSE06": -1.23, "rev-vdW-DF2": -1.47}, {"member": "Na", "note": "It was also given starting structures that our other runs suggested, which other members may have lacked. At a charge of −3 it has taken one Zr's site in r²SCAN, so the atom without a site is the host's.", "r²SCAN": 1.11, "HSE06": 1.25, "rev-vdW-DF2": 1.33}, {"member": "Mg", "note": "It was also given starting structures that our other runs suggested, which other members may have lacked. At a charge of −2 it has taken one Zr's site in r²SCAN, so the atom without a site is the host's.", "r²SCAN": -0.49, "HSE06": -0.56, "rev-vdW-DF2": -0.25}, {"member": "Al", "r²SCAN": -1.59, "HSE06": -1.84, "rev-vdW-DF2": -1.15}, {"member": "Ar", "note": "Its charges are probably the host's.", "r²SCAN": 7.45, "HSE06": 7.47, "rev-vdW-DF2": 7.09}, {"member": "K", "note": "It was also given starting structures that our other runs suggested, which other members may have lacked. At a charge of −2 and −3 it has taken one Zr's site in r²SCAN, so the atom without a site is the host's.", "r²SCAN": 4.46, "rev-vdW-DF2": 4.38}, {"member": "Cr", "r²SCAN": 0.33, "rev-vdW-DF2": 1.06}, {"member": "Fe", "note": "HSE06's value rests on elemental Fe, and a hybrid is poorly suited to a magnetic metal. It was also given starting structures that our other runs suggested, which other members may have lacked.", "r²SCAN": 2.04, "HSE06": 1.36, "rev-vdW-DF2": 2.08}, {"member": "Co", "note": "The charge in mid-gap is +2 in r²SCAN, +2 in HSE06, +1 in rev-vdW-DF2. HSE06's value rests on elemental Co, and a hybrid is poorly suited to a magnetic metal.", "r²SCAN": 2.05, "HSE06": 1.12, "rev-vdW-DF2": 2.73}, {"member": "Ni", "note": "HSE06's value rests on elemental Ni, and a hybrid is poorly suited to a magnetic metal.", "r²SCAN": 2.07, "HSE06": 1.29, "rev-vdW-DF2": 2.83}, {"member": "Cu", "r²SCAN": 2.85, "HSE06": 2.66, "rev-vdW-DF2": 2.86}, {"member": "Zn", "r²SCAN": 1.89, "HSE06": 1.82, "rev-vdW-DF2": 2.16}, {"member": "Ru", "note": "HSE06's value rests on elemental Ru, and a hybrid is poorly suited to a metal with partly filled d bands. It was also given starting structures that our other runs suggested, which other members may have lacked.", "r²SCAN": 3.27, "HSE06": 2.57, "rev-vdW-DF2": 3.46}, {"member": "Pd", "note": "HSE06's value rests on elemental Pd, and a hybrid is poorly suited to a metal with partly filled d bands.", "r²SCAN": 4.88, "HSE06": 4.46, "rev-vdW-DF2": 4.97}, {"member": "Ag", "r²SCAN": 4.8, "HSE06": 4.78, "rev-vdW-DF2": 4.78}, {"member": "Pt", "note": "HSE06's value rests on elemental Pt, and a hybrid is poorly suited to a metal with partly filled d bands. The shift of VASP's values is 0.21 eV downwards.", "r²SCAN": 5.52, "HSE06": 5.05, "rev-vdW-DF2": 5.62}], "agreement": {"margin": 0.1, "all methods": {"on_each_member's_sign": {"agree": 20, "disagree": 0}, "on_each_pair's_order": {"agree": 173, "disagree": 10, "too_close_to_tell": 7}}, "rev-vdW-DF2 against r²SCAN": {"on_each_member's_sign": {"agree": 20, "disagree": 0}, "on_each_pair's_order": {"agree": 181, "disagree": 2, "too_close_to_tell": 7}, "mean_difference": 0.209, "mean_absolute_difference_as_percent_of_the_mean_size": 9.8, "mean_absolute_difference_in_changes_between_members_as_percent_of_their_mean_size": 10.5}, "HSE06 against r²SCAN": {"on_each_member's_sign": {"agree": 18, "disagree": 0}, "on_each_pair's_order": {"agree": 140, "disagree": 6, "too_close_to_tell": 7}, "mean_difference": -0.303, "mean_absolute_difference_as_percent_of_the_mean_size": 13.3, "mean_absolute_difference_in_changes_between_members_as_percent_of_their_mean_size": 13.3}}}, {"quantity": "its charge with the Fermi level in mid-gap", "methods_and_checks": ["Each member is one guest atom in a supercell at one k-point, corrected for the cell's size, and usually by a larger cell in r²SCAN, which in narrow gaps has four. With VASP its structures were searched for in PBEsol and relaxed in r²SCAN, with rVV10 where that is named. The hybrids HSE06 and DD-RSH-CAM, in our DFT code, start mainly from those and from each other's, and r²SCAN's levels are set against HSE06's band edges, so the three aren't independent. Spin–orbit coupling is left out. Where an element has several sites, members may be on different ones. A value that isn't settled is left out, and the members' own records have further doubts. On 104 measured levels r²SCAN was 14% of the gap off on average, which passed our mark. It missed on 3d metals on a site and in Ge. On 105 measured levels HSE06 was 13% of the gap off on average, which passed our mark. It missed on 3d metals on a site, on interstitials and in Ge. On 98 measured levels DD-RSH-CAM was 16% of the gap off on average, which passed our mark. It missed on 3d metals on a site, on interstitials, in Ge, on single acceptors, on interstitial hydrogen and on 3d metals. The tests of the method as it's run here weren't blind: the calculation, and our rules for which values count, were refined after results on those cases had been seen, though nothing was fitted to them. In earlier blind tests against measurement, all three passed our mark on hydrogen and missed it on single donors, and r²SCAN passed it on 3d metals and missed it on single acceptors. In the tallies, a charge of 0 or two equal charges count as too close to tell."], "members": [{"member": "H", "note": "It was also given starting structures that our other runs suggested, which other members may have lacked.", "r²SCAN": 1.0, "HSE06": 1.0, "DD-RSH-CAM": 1.0}, {"member": "Li", "r²SCAN": 1.0, "HSE06": 1.0, "DD-RSH-CAM": 1.0}, {"member": "B", "note": "It was also given starting structures that our other runs suggested, which other members may have lacked. At a charge of −3 it has taken one O's site in r²SCAN, so the atom without a site is the host's.", "r²SCAN": 3.0, "HSE06": 3.0, "DD-RSH-CAM": 3.0}, {"member": "C", "note": "It was also given starting structures that our other runs suggested, which other members may have lacked. At a charge of −2 and −4 it has taken one O's site in r²SCAN, so the atom without a site is the host's.", "r²SCAN": 4.0, "HSE06": 4.0, "DD-RSH-CAM": 4.0}, {"member": "F", "r²SCAN": -1.0, "HSE06": -1.0, "DD-RSH-CAM": -1.0}, {"member": "Na", "note": "It was also given starting structures that our other runs suggested, which other members may have lacked. At a charge of −3 it has taken one Zr's site in r²SCAN, so the atom without a site is the host's.", "r²SCAN": 1.0, "HSE06": 1.0, "DD-RSH-CAM": 1.0}, {"member": "Mg", "note": "It was also given starting structures that our other runs suggested, which other members may have lacked. At a charge of −2 it has taken one Zr's site in r²SCAN, so the atom without a site is the host's.", "r²SCAN": 2.0, "HSE06": 2.0, "DD-RSH-CAM": 2.0}, {"member": "Al", "r²SCAN": 3.0, "HSE06": 3.0, "DD-RSH-CAM": 3.0}, {"member": "Ar", "note": "Its charges are probably the host's.", "r²SCAN": 0.0, "HSE06": 0.0, "DD-RSH-CAM": 0.0}, {"member": "K", "note": "It was also given starting structures that our other runs suggested, which other members may have lacked. At a charge of −2 and −3 it has taken one Zr's site in r²SCAN, so the atom without a site is the host's.", "r²SCAN": 1.0}, {"member": "Cr", "r²SCAN": 3.0}, {"member": "Fe", "note": "It was also given starting structures that our other runs suggested, which other members may have lacked.", "r²SCAN": 2.0, "HSE06": 2.0, "DD-RSH-CAM": 3.0}, {"member": "Co", "r²SCAN": 2.0, "HSE06": 2.0, "DD-RSH-CAM": 2.0}, {"member": "Ni", "r²SCAN": 2.0, "HSE06": 2.0, "DD-RSH-CAM": 2.0}, {"member": "Cu", "r²SCAN": 1.0, "HSE06": 1.0, "DD-RSH-CAM": 2.0}, {"member": "Zn", "r²SCAN": 2.0, "HSE06": 2.0, "DD-RSH-CAM": 2.0}, {"member": "Ru", "note": "It was also given starting structures that our other runs suggested, which other members may have lacked.", "r²SCAN": 2.0, "HSE06": 2.0, "DD-RSH-CAM": 2.0}, {"member": "Pd", "r²SCAN": 2.0, "HSE06": 2.0, "DD-RSH-CAM": 2.0}, {"member": "Ag", "r²SCAN": 1.0, "HSE06": 1.0, "DD-RSH-CAM": 1.0}, {"member": "Pt", "r²SCAN": 2.0, "HSE06": 2.0, "DD-RSH-CAM": 2.0}], "agreement": {"all methods": {"on_each_member's_sign": {"agree": 17, "disagree": 0, "too_close_to_tell": 1}, "on_each_pair's_order": {"agree": 105, "disagree": 0, "too_close_to_tell": 48}}, "HSE06 against r²SCAN": {"on_each_member's_sign": {"agree": 17, "disagree": 0, "too_close_to_tell": 1}, "on_each_pair's_order": {"agree": 114, "disagree": 0, "too_close_to_tell": 39}, "mean_difference": 0.0, "mean_absolute_difference_as_percent_of_the_mean_size": 0.0, "mean_absolute_difference_in_changes_between_members_as_percent_of_their_mean_size": 0.0}, "DD-RSH-CAM against r²SCAN": {"on_each_member's_sign": {"agree": 17, "disagree": 0, "too_close_to_tell": 1}, "on_each_pair's_order": {"agree": 105, "disagree": 0, "too_close_to_tell": 48}, "mean_difference": 0.111, "mean_absolute_difference_as_percent_of_the_mean_size": 6.2, "mean_absolute_difference_in_changes_between_members_as_percent_of_their_mean_size": 17.0}}}, {"quantity": "the distance from the guest to its nearest atom at that charge, in Å", "methods_and_checks": ["It is VASP's, in the first supercell, after a search in PBEsol, and wasn't checked against measurement. Each functional relaxes from the last one's structure, and stops once it's predicted to gain under 8 meV more (16 in r²SCAN, after its first step), so distances may be a few hundredths of an Å off its own minimum, or still the last one's."], "members": [{"member": "H", "note": "It was also given starting structures that our other runs suggested, which other members may have lacked.", "r²SCAN": 1.03}, {"member": "Li", "r²SCAN": 1.92}, {"member": "B", "note": "It was also given starting structures that our other runs suggested, which other members may have lacked. At a charge of −3 it has taken one O's site in r²SCAN, so the atom without a site is the host's.", "r²SCAN": 1.48}, {"member": "C", "note": "It was also given starting structures that our other runs suggested, which other members may have lacked. At a charge of −2 and −4 it has taken one O's site in r²SCAN, so the atom without a site is the host's.", "r²SCAN": 1.38}, {"member": "F", "r²SCAN": 2.35}, {"member": "Na", "note": "It was also given starting structures that our other runs suggested, which other members may have lacked. At a charge of −3 it has taken one Zr's site in r²SCAN, so the atom without a site is the host's.", "r²SCAN": 2.17}, {"member": "Mg", "note": "It was also given starting structures that our other runs suggested, which other members may have lacked. At a charge of −2 it has taken one Zr's site in r²SCAN, so the atom without a site is the host's.", "r²SCAN": 1.99}, {"member": "Al", "r²SCAN": 1.85}, {"member": "Ar", "note": "Its charges are probably the host's.", "r²SCAN": 2.41}, {"member": "K", "note": "It was also given starting structures that our other runs suggested, which other members may have lacked. At a charge of −2 and −3 it has taken one Zr's site in r²SCAN, so the atom without a site is the host's.", "r²SCAN": 2.31}, {"member": "Cr", "r²SCAN": 1.92}, {"member": "Fe", "note": "It was also given starting structures that our other runs suggested, which other members may have lacked.", "r²SCAN": 1.95}, {"member": "Co", "r²SCAN": 1.99}, {"member": "Ni", "r²SCAN": 1.99}, {"member": "Cu", "r²SCAN": 2.07}, {"member": "Zn", "r²SCAN": 2.0}, {"member": "Ru", "note": "It was also given starting structures that our other runs suggested, which other members may have lacked.", "r²SCAN": 2.03}, {"member": "Pd", "r²SCAN": 1.97}, {"member": "Ag", "r²SCAN": 2.26}, {"member": "Pt", "r²SCAN": 1.97}]}]}